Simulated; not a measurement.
{"formula": "Sr2Pd6Ge", "space_group": "Fm-3m", "property": "band gap", "method": {"name": "HSE06, without phonons or spin–orbit coupling", "program": "dft", "known_error": "In our tests HSE06 closed several narrow gaps, of up to 0.3 eV, and an optical one of 0.75 eV. A zero can also be false where the real crystal has a lower symmetry."}, "caution": "The crystal's structure or ground state is in some doubt; see the notes after the results.", "structure": {"cell": {"a": 8.824}, "sites": [["Sr", "8c", 0.25, 0.25, 0.25], ["Pd", "24e", 0.2755, 0, 0], ["Ge", "4a", 0, 0, 0]], "relaxed_in": "r²SCAN", "starting_structure": "a guess, made by putting other elements into another crystal's structure, and relaxing or resizing it with learned potentials"}, "values": {"band_gap_eV": 0.0}, "ground_state": {"method": "r²SCAN", "program": "dft", "energy_above_hull_meV_per_atom": 0, "band_gap_eV": 0.0, "magnetic_order": "none"}, "notes_on_the_results": {"notes": ["The remaining notes are on the crystal's structure and ground state.", "Learned potentials relaxed some other structures of this formula and put them higher, and DFT didn't calculate them, so one may still be lower."]}, "run_times": {"this_property": ["HSE06 single point with band energies (9 atoms, 5×5×5 k-mesh, bands at 7 k-points): 15 s on 16 vCPUs (AMD EPYC)."]}}